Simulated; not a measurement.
{"formula": "SrAg2GaF8", "space_group": "P2/m", "property": "magnetic ordering temperature, exchange couplings and magnons", "method": {"name": "r²SCAN fit to collinear orders' energies, with a classical Monte Carlo", "program": "The DFT code and UppASD 6.0.2", "known_error": "Our tests had too few crystals with such spins to give its error."}, "notes": ["Those differ slightly, which adds to the error of any difference between the runs, and can by itself fail a check.", "These values belong to the calculated collinear order, which may well not be the real one, and another order would have others.", "The couplings are from the energies of collinear orders, with the relaxed crystal held. 22 runs were made, in cells of up to 24 atoms. The k-meshes have 60 to 120 points.", "The Curie–Weiss temperature is much rougher than an ordering temperature, and can have the wrong sign where couplings compete.", "A coupling's neighbours are the number of such pairs that an atom of its first site has, on average.", "With the same couplings, quantum spins S would have mean-field and Curie–Weiss temperatures (S + 1)/S times as large as these classical ones.", "The remaining notes are on the crystal's structure and ground state.", "r²SCAN can choose the wrong magnetic order, or give one to a crystal that really has none."], "caution": "Some of these results are doubtful; see the notes after them.", "structure": {"cell": {"a": 4.555, "b": 7.035, "c": 5.331, "beta": 96.16}, "sites": [["Ag", "2i", 0, 0.2618, 0], ["Sr", "1g", 0.5, 0, 0.5], ["Ga", "1h", 0.5, 0.5, 0.5], ["F", "2m", 0.0267, 0, 0.2409], ["F", "2n", 0.1365, 0.5, 0.2808], ["F", "4o", 0.3874, 0.2999, 0.7084]], "relaxed_in": "r²SCAN", "starting_structure": "a calculated one from the Alexandria database"}, "values": {"curie_temperature_K": null, "mean_field_temperature_K": null, "curie_weiss_temperature_K": 290, "model_keeps_the_order": null, "magnon_bandwidth_meV": null, "mean_spins_with_what_they_induce_μB": {"Ag": 0.5}, "chief_couplings": [{"pair": "Ag–Ag", "distance_Å": 3.35, "neighbours": 1, "J_meV": 4.1}, {"pair": "Ag–Ag", "distance_Å": 3.68, "neighbours": 1, "J_meV": 75.3}, {"pair": "Ag–Ag", "distance_Å": 6.3, "neighbours": 2, "J_meV": -0.13}, {"pair": "Ag–Ag", "distance_Å": 7.04, "neighbours": 2, "J_meV": -2.0}]}, "ground_state": {"method": "r²SCAN", "program": "dft", "energy_above_hull_meV_per_atom": 64, "magnetic_order": "ferromagnetic", "kind_of_order_is_decided_in_this_method": false}, "notes_on_the_results": {"notes": ["They are fitted to E = −Σ J e·e over pairs of unit vectors, so a positive J favours parallel spins. There are 11 couplings, out to 7.4 Å, which take in those of longer bonds. Of the couplings, 7 are too small to tell from none, and taken as none. The fit has no separate term for one bond within that reach, at 7.37 Å, so its coupling is either missing or taken in by others. The fit misses the energies by 0.18 meV per spin, where those energies span 80 meV per spin. Divalent silver is like divalent copper, for which KCuF₃ came out over four times too warm, and it has hardly been tested here.", "All of one atom's couplings add up to: Ag +75.1 meV.", "Cooled in UppASD, the model ends in a spiral or canted state, 0.25 meV per spin below this order. That gain is 0.7% of the cooled state's energy. In that state the Ag–Ag pairs at 3.35 Å that are parallel in this order have a mean cosine of −0.39, and the Ag–Ag pairs at 7.04 Å that are parallel in this order have a mean cosine of −0.40. The gain is under twice what the fit misses its own energies by, so it doesn't show which state is really lower.", "In a classical Monte Carlo (UppASD) it is disordered even at a twenty-fifth of the 292 K of mean field, so no ordering temperature or magnons are given. Its couplings of over a twentieth of the strongest join the spins only into chains.", "The remaining notes are on the crystal's structure and ground state.", "The magnetic order is undecided, since the lowest states are too close to rank with confidence.", "The gap depends on the order: in r²SCAN and on the same k-points, another state, with opposed spins and no net moment, has a gap that is 0.22 eV wider.", "Without a U, the gap in r²SCAN of a compound with moments on an open d shell can be several times too narrow."]}, "run_times": {"this_property": ["r²SCAN single point, 2 runs (12 atoms, 120 k-points, spin-polarised): 82 s each on 4 vCPUs (AMD EPYC).", "r²SCAN single point, 23 runs (24 atoms, spin-polarised): from 7 s (60 k-points) to 20 s (64 k-points) on 16 vCPUs (AMD EPYC), summing to 4.9 min.", "r²SCAN single point (12 atoms, 120 k-points, spin-polarised): 17 s on 4 vCPUs (AMD EPYC).", "UppASD, classical Heisenberg Monte Carlo temperature scan with the model's ground state (2 spins and 6 couplings per cell, supercells of some thousands of spins): 45 s on 16 vCPUs (AMD EPYC).", "Together these used 1.7 vCPU-hours."]}}